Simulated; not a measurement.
{"formula": "Cu3(AsF6)F6", "space_group": "Im-3m", "property": "lattice thermal conductivity", "of": {"temperature_K": 300}, "method": {"name": "harmonic phonons by finite displacements in r²SCAN", "program": "Our DFT code for the forces and phonopy 4.13 for the interpolation, with our own scripts for the force constants and sums", "known_error": "In our tests of r²SCAN, 11 of 136 crystals with a measured structure had an imaginary mode, and in 7 crystals whose lowest mode was at 20i to 73i cm⁻¹, VASP's lay within 9 cm⁻¹ of it."}, "notes": ["The electrons are smeared by 0.15 eV, which weakens any anomaly that comes from the Fermi surface.", "The k-points can move a metal's low modes far: in our tests a denser mesh raised one by half in one metal, and made a large imaginary one real in another.", "The spectrum is that of this magnetic state, and weak moments that the real metal lacks could hide an instability.", "The remaining notes are on the crystal's structure and ground state.", "Without a U, r²SCAN can turn an insulating oxide or halide with moments into a metal.", "r²SCAN can give a metal moments that are too large, or that the real one lacks, and can choose the wrong order."], "caution": "Some of these results are doubtful; see the notes after them.", "values": {"conductivity_W_per_m_K": null}, "structure": {"cell": {"a": 7.601}, "sites": [["Cu", "6b", 0, 0.5, 0.5], ["As", "2a", 0, 0, 0], ["F", "12d", 0.25, 0, 0.5], ["F", "12e", 0.2275, 0, 0]], "relaxed_in": "r²SCAN", "starting_structure": "a calculated one from the Materials Project"}, "ground_state": {"method": "r²SCAN", "program": "our DFT code", "energy_above_hull_meV_per_atom": 53, "magnetic_order": "antiferromagnetic"}, "notes_on_the_results": {"notes": ["No conductivity was calculated, since the Boltzmann equation needs every phonon to be real.", "The imaginary modes weren't calculated again with more k-points, although too few can make one where the bands are steep.", "There are imaginary modes at 3 of the 3 wavevectors that were calculated. The lowest calculated mode is 84i cm⁻¹ at H. It has 100% of its kinetic energy on F. F moves furthest. So in r²SCAN the crystal would distort at 0 K, but that functional can invent such a mode in a magnetic metal. In our test it gave a stable ferromagnet (hcp Co) a mode of about 250i cm⁻¹ in two codes, where PBEsol has a real one at 266 cm⁻¹.", "The remaining notes are on the crystal's structure and ground state.", "The ground state's Fermi level lies about 0.2 eV below a gap of about 0.9 eV, with 2 holes between them for every 32 atoms."]}, "run_times": {"this_property": ["Our DFT code, r²SCAN single point, 17 runs (spin-polarised): from 14 s (32 atoms, 108 k-points) to 1.7 min (64 atoms, 54 k-points) on 16 vCPUs (AMD EPYC), summing to 20 min.", "phonopy, phonon spectrum and thermal properties from given force constants (16 atoms): 1 s on 4 vCPUs (AMD EPYC).", "phonopy, phonon density of states from given force constants (16 atoms): 2 s on 4 vCPUs (AMD EPYC).", "Together these used 5.3 vCPU-hours."]}}